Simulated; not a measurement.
{"formula": "C8H18N2O4", "space_group": "C2/m", "property": "refractive index and optical absorption", "method": {"name": "r²SCAN+rVV10 by independent particles, moved to HSE06's gap, without excitons, local fields, phonons or spin–orbit coupling", "program": "dft", "known_error": "In our tests on three crystals of molecules or rare-gas atoms the refractive index was 6 to 9% too high, partly because their relaxed cells are denser than the measured ones."}, "notes": ["Local fields, which are strong in a molecule or a molecular ion, would lower the index most along its bonds, and can halve the birefringence, though they hardly changed a carbonate's.", "The onsets rest on HSE06's gap, which is too narrow in such crystals, and leave out excitons, which lower a real edge and so take back much of that error, or reverse it. In our two tests, that gap lay 0.3 and 0.4 eV above the measured edge of absorption.", "The remaining notes are on the crystal's structure and ground state.", "In a crystal of molecules, the gap in r²SCAN+rVV10 was typically 35 to 45% narrower than by G₀W₀ in our tests."], "structure": {"cell": {"a": 13.381, "b": 6.762, "c": 5.705, "beta": 102.02}, "sites": [["C", "4i", 0.1715, 0, 0.0521], ["C", "4i", 0.2524, 0, 0.9018], ["C", "8j", 0.0464, 0.3187, 0.4435], ["H", "4i", 0.0947, 0, 0.9407], ["H", "4i", 0.327, 0, 0.5646], ["H", "4i", 0.367, 0, 0.2949], ["H", "8j", 0.0242, 0.3181, 0.2479], ["H", "8j", 0.095, 0.1914, 0.5044], ["H", "8j", 0.1812, 0.1301, 0.1677], ["O", "4i", 0.2244, 0, 0.6763], ["O", "4i", 0.3451, 0, 0.0092], ["N", "4i", 0.3923, 0, 0.4853]], "relaxed_in": "r²SCAN+rVV10", "starting_structure": "a measured one from the Crystallography Open Database"}, "values": {"refractive_index_at_long_wavelengths": 1.56, "electronic_permittivity": 2.44, "refractive_index_at_589_nm": 1.57, "refractive_index_at_589_nm_by_polarisation": {"along b": 1.51, "at 31° from a": 1.58, "at 43° from c": 1.64}, "birefringence_at_long_wavelengths": 0.119, "birefringence_at_589_nm": 0.126, "abbe_number": 69, "onset_of_direct_absorption_at_1_per_μm_eV": 7.18, "onset_above_band_gap_eV": 0.44, "onset_of_direct_absorption_at_10_per_μm_eV": 7.68, "direct_absorption_at_589_nm_per_μm": 0, "efficiency_of_an_ideal_solar_cell_0.5_μm_thick_by_direct_absorption_percent": 0.0}, "ground_state": {"method": "r²SCAN+rVV10", "program": "dft", "energy_above_hull_meV_per_atom": 95, "magnetic_order": "none"}, "notes_on_the_results": {"notes": ["Every transition is moved up by 1.34 eV, which makes the least direct gap 6.84 eV, as in HSE06. The band gap in HSE06 is 6.74 eV, and without phonons nothing is absorbed between the two.", "The transition across r²SCAN+rVV10's least direct gap, at Γ, is forbidden or nearly so: its Kane energy 2|p|²/m is under 0.01 eV. The first transition at that point whose mean Kane energy is 1 eV or more lies 0.90 eV higher.", "Direct absorption that is under 1 per μm, but can still matter in a thick piece, begins at the least direct gap of 6.84 eV.", "Some polarisation reaches 1 per μm at 7.12 eV, and at 7.31 eV all of them do, a spread of 0.19 eV. The first polarisation lies along b and the last nearly perpendicular to the ab plane, 90° apart.", "Up to 14 eV, the mean ε₂, smoothed by 0.1 eV, has peaks of 2.7 at 8.2 eV, 1.8 at 10.7 eV and 1.8 at 11.6 eV.", "The remaining notes are on the crystal's structure and ground state.", "Its volume ends 6% smaller than in the measured structure from which it began. The calculation leaves out thermal and zero-point expansion."]}, "run_times": {"this_property": ["HSE06 single point with band energies (32 atoms, 30 k-points, bands at 6 k-points): 18 s on 16 vCPUs (Intel Xeon).", "r²SCAN+rVV10 single point with independent-particle optics (32 atoms, 75 k-points, 114 bands, k·p interpolation between the k-points): 39 s on 16 vCPUs (Intel Xeon).", "r²SCAN+rVV10 single point with independent-particle optics (32 atoms, 75 k-points, 1 k-point for the optics, 52 empty bands): 8 s on 16 vCPUs (AMD EPYC).", "Together these used 17 vCPU-minutes."]}}